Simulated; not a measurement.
{"formula": "AgC3O5N5", "space_group": "P2_1/c", "property": "band gap under pressure", "method": {"name": "r²SCAN, from cells of slightly less and more volume with the shape and atoms relaxed, at 0 K", "program": "dft", "known_error": "In our tests of r²SCAN on nine mostly stiff crystals without moments, the gap's dE/d ln V was on average 1.0 eV from the measured one and its dE/dP 7 meV per GPa, though a soft crystal's error per GPa can be many times that."}, "notes": ["The remaining notes are on the crystal's structure and ground state.", "r²SCAN puts Cu's and Ag's filled d levels too high, so such a compound's gap is typically 0.8 to 1.5 eV too narrow, and can close."], "caution": "Some of these results are doubtful; see the notes after them.", "values": {"gap_slope_with_pressure_meV_per_GPa": -70.8, "gap_slope_with_log_volume_eV": 0.59, "least_direct_gap_slope_with_log_volume_eV": 0.57, "hydrostatic_bulk_modulus_GPa": 8.3}, "structure": {"cell": {"a": 10.09, "b": 5.091, "c": 14.322, "beta": 103.53}, "sites": [["Ag", "4e", 0.1285, 0.1582, 0.1314], ["C", "4e", 0.2149, 0.5266, 0.3564], ["C", "4e", 0.3201, 0.1505, 0.8413], ["C", "4e", 0.4531, 0.2052, 0.9017], ["O", "4e", 0.0546, 0.66, 0.7954], ["O", "4e", 0.0969, 0.6635, 0.4681], ["O", "4e", 0.1786, 0.6768, 0.2042], ["O", "4e", 0.2292, 0.1791, 0.9966], ["O", "4e", 0.4241, 0.0526, 0.2781], ["N", "4e", 0.1456, 0.6885, 0.2831], ["N", "4e", 0.1771, -0.008, 0.9428], ["N", "4e", 0.3056, 0.1994, 0.2656], ["N", "4e", 0.4714, 0.5977, 0.5139], ["N", "4e", 0.4882, 0.6112, 0.1387]], "relaxed_in": "r²SCAN", "starting_structure": "a measured one from the Crystallography Open Database"}, "ground_state": {"method": "r²SCAN", "program": "dft", "energy_above_hull_meV_per_atom": 906, "band_gap_eV": 1.49, "magnetic_order": "none"}, "notes_on_the_results": {"notes": ["With 2% less and more volume (steps of 0.02 in ln V), and the shape and atoms relaxed, the pressure changes by +0.20 and −0.14 GPa, which is a bulk modulus of 8.3 GPa. Each 1% of volume changes a by 0.52%, b by 0.69% and c by −0.08%, and the angles too.", "The r²SCAN gap changes by −9 meV when squeezed and by +15 meV when stretched, so dE/d ln V is 0.59 eV and dE/dP is −70.8 meV per GPa. The two sides differ, so that slope is rough.", "The least direct gap changes by −9 meV when squeezed and by +14 meV when stretched, so its dE/d ln V is 0.57 eV and its dE/dP is −68.3 meV per GPa.", "A slope of under 1 eV in the volume is within the method's error, so even its sign is unsure."]}, "run_times": {"this_property": ["r²SCAN relaxation in a fixed cell, 9 runs (56 atoms, 60 k-points): from 37 s (5 steps) to 2.2 min (8 steps) on 16 vCPUs, summing to 13 min.", "r²SCAN single point with band energies, 3 runs (56 atoms, 18 k-points): from 29 s (bands at 41 k-points) to 35 s (bands at 52 k-points) on 16 vCPUs (AMD EPYC), summing to 94 s.", "Together these used 3.9 vCPU-hours."]}}